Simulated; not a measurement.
{"formula": "CdTa(BF4)F6", "space_group": "P2_1/c", "property": "orbital make-up of the electronic states", "method": {"name": "r²SCAN, with Löwdin's projections of the states", "program": "our DFT code", "known_error": "In our tests on 61 crystals, our DFT code and VASP agreed within 0.05 eV on a centre and 1 point on a share nine times in ten, but another choice of orbitals often changes a share by 10 to 60% of itself, and typically moves a centre by 0.1 eV, or by 0.3 for an early metal's d and 0.7 for a metal's p."}, "notes": ["Our DFT code projects the states on free atoms' orbitals, made orthogonal by Löwdin's method, and our own script averages over energy, so counts and shares are approximate.", "A shell's centre is the mean energy of the middle 80% of its filled states, over all its element's atoms, and its marks are the means around their 10% and 90% points. Its count includes its share of the bonds, so a formally empty shell has one too.", "What a shell has below the lowest energy that is counted, as in the 2s bands of N, O and F, is left out, so its count can be short.", "In our tests against measurement (in arXiv:1505.05245 and arXiv:2007.11150), r²SCAN put the d states of Zn and Cd 1.6 to 3.2 eV too high.", "Energies are from the valence-band top, and states are counted down to −12 eV, or −17 for Cd 4d. A shell may have gaps between its marks, so its centre is a mean and needn't be a level. Weight in a distant band can pull a mark far out, and the centre too.", "The shares of the highest filled and the lowest empty state are means over any states that are degenerate with them. Those within 0.3 eV can differ, since a flatter band nearby can outweigh that state.", "The rest of the states lies in shells that aren't named, such as most elements' outer s, or in no orbital, as between the atoms. Most metals' empty p shells aren't projected on, so their neighbours' counts and shares take in part of that weight.", "These states are calculated without spin–orbit coupling, which would split Ta 5d.", "The remaining notes are on the crystal's structure and ground state.", "The gap of a halide in r²SCAN is typically 25 to 35% too narrow, by our tests."], "values": {"filled_shells": {"Cd 4d": {"electrons_per_atom": 10.0, "centre_eV": -4.14, "lower_mark_eV": -5.2, "upper_mark_eV": -2.1}, "Ta 5d": {"electrons_per_atom": 2.0, "centre_eV": -2.85, "lower_mark_eV": -4.1, "upper_mark_eV": -2.1}, "B 2p": {"electrons_per_atom": 0.8, "centre_eV": -4.19, "lower_mark_eV": -5.2, "upper_mark_eV": -2.4}, "F 2p": {"electrons_per_atom": 5.5, "centre_eV": -1.62, "lower_mark_eV": -4.4, "upper_mark_eV": -0.3}}, "shares_within_0.3_eV_of_the_valence_band_top_percent": {"F 2p": 98, "Cd 4d": 1}, "shares_within_0.3_eV_of_the_conduction_band_bottom_percent": {"Ta 5d": 71, "F 2p": 21, "the rest": 8}, "shares_of_the_highest_filled_state_percent": {"F 2p": 100}, "shares_of_the_lowest_empty_state_percent": {"Ta 5d": 65, "F 2p": 18, "the rest": 16}}, "structure": {"cell": {"a": 8.256, "b": 9.415, "c": 8.826, "beta": 94.42}, "sites": [["Cd", "4e", 0.1764, 0.0242, 0.281], ["Ta", "4e", 0.3332, 0.0682, 0.7447], ["B", "4e", 0.0694, 0.7305, 0.5072], ["F", "4e", 0.0039, 0.182, 0.3892], ["F", "4e", 0.0508, 0.1554, 0.0793], ["F", "4e", 0.1006, 0.0621, 0.7504], ["F", "4e", 0.16, 0.6849, 0.9145], ["F", "4e", 0.1745, 0.6339, 0.5851], ["F", "4e", 0.2944, 0.0762, 0.5243], ["F", "4e", 0.3237, 0.2249, 0.244], ["F", "4e", 0.3365, 0.6289, 0.2405], ["F", "4e", 0.362, 0.0793, 0.9557], ["F", "4e", 0.4383, 0.5698, 0.78]], "relaxed_in": "r²SCAN", "starting_structure": "a calculated one from the Materials Project"}, "ground_state": {"method": "r²SCAN", "program": "our DFT code", "energy_above_hull_meV_per_atom": 0, "magnetic_order": "none"}, "run_times": {"this_property": ["Our DFT code, r²SCAN single point with density of states (52 atoms, 3×3×3 k-mesh, 294-point k-mesh for the density of states): 2.0 min on 16 vCPUs (AMD EPYC)."]}}